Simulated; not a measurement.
{"formula": "Er2Ni2Sn", "space_group": "P4/mbm", "property": "electric field gradients and quadrupole couplings", "method": {"name": "r²SCAN", "program": "our DFT code", "known_error": "In our tests on 74 crystals, 83 quadrupole couplings of various elements lay typically 10% from the measured ones, and within 25% four times in five, though small ones can be far off."}, "notes": ["The gradients are for atoms at rest. Vzz is the tensor's principal value of largest size. A coupling is the size of eQVzz/h, for the isotope's tabulated quadrupole moment Q (Stone, IAEA, INDC(NDS)-0833, 2021).", "Spin–orbit coupling is left out, which can move the gradients at and beside Sn. In our tests it moved some heavy elements' by next to nothing, and Bi's in Bi₂Se₃ by over half.", "The gradient at Ni is less sure than the known error says. In our repeats of gradients over 0.3 × 10²¹ V/m² that passed our other checks, our DFT code's and VASP's sizes differed by over a quarter at 17 of 48 sites of Ni and 12 of 44 of Ir, against 4% of all others.", "In our tests on five metals of lanthanides with 4f in the core, each relaxed in both codes, our DFT code's and VASP's gradients at atoms other than the lanthanide and Pt differed by up to a quarter, and small ones and their asymmetries by more.", "Any hyperfine field from the 4f moments of Er is left out.", "The remaining notes are on the crystal's structure and ground state.", "A real form can lie above another if it is made at high pressure or temperature. DFT can also misrank two forms, as r²SCAN puts rutile above anatase, and hcp Co above bcc.", "Er is calculated as trivalent, with its 4f electrons held in the core, so their moment and levels are left out. Its PAW file is pslibrary's, regenerated with an added f projector that was set by agreement with VASP.", "The ground state's values with spin–orbit coupling are our DFT code's without it, plus the changes that VASP finds in r²SCAN, since our DFT code can't add it with our PAW files that hold 4f electrons in the core."], "caution": "Some of these results are doubtful; see the notes after them.", "structure": {"cell": {"a": 7.263, "c": 3.601}, "sites": [["Er", "4g", 0.1734, 0.6734, 0], ["Ni", "4h", 0.3796, 0.8796, 0.5], ["Sn", "2b", 0, 0, 0.5]], "relaxed_in": "r²SCAN", "starting_structure": "a calculated one from the Materials Project"}, "values": {"sites": {"Er": {"Vzz_1e21_V_per_m2": null}, "Ni": {"Vzz_1e21_V_per_m2": 8.02, "asymmetry": 0.31, "Vzz_axis": "along c", "isotope": "61Ni", "quadrupole_coupling_size_MHz": 31.4, "highest_NQR_line_MHz": 16.0}, "Sn": {"Vzz_1e21_V_per_m2": 10.4, "asymmetry": 0.0}}}, "ground_state": {"method": "r²SCAN", "program": "our DFT code", "energy_above_hull_meV_per_atom": 18, "magnetic_order_without_4f_moments": "none"}, "notes_on_the_results": {"notes": ["In 10²¹ V/m², Vzz comes out as +10.4 (asymmetry 0.11) at Er. That isn't given as a value, since the 4f electrons are frozen as a round shell, which leaves out their own gradient.", "By Löwdin's projections, Ni's d orbitals hold 8.92 electrons, and dxy + dx²−y² − (dxz + dyz)/2 − dz² is +0.08, with z along the axis of Vzz. These counts move charge from anions to cations, so they compare only between sites with like neighbours, and to about 0.03 electron. A positive imbalance makes Vzz more positive, but uneven p orbitals, which aren't counted, often outweigh it.", "At Sn, a coarser mesh of k-points may change the gradient by up to a quarter, or by 0.04 × 10²¹ V/m² where it is small.", "The remaining notes are on the crystal's structure and ground state.", "The crystal lies 18 meV per atom above another structure of this formula, one from OQMD in space group Cmmm."]}, "run_times": {"this_property": ["Our DFT code, r²SCAN single point with electric field gradients (10 atoms, 2,106 k-points): 23 s on 16 vCPUs (AMD EPYC).", "Our DFT code, r²SCAN single point with electric field gradients (10 atoms, 980 k-points): 38 s on 4 vCPUs (AMD EPYC).", "Our DFT code, r²SCAN single point (10 atoms, 448 k-points): 30 s on 4 vCPUs (AMD EPYC).", "Together these used 11 vCPU-minutes."]}}